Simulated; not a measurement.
{"formula": "Rb6AuH3Cl2", "space_group": "C2/m", "property": "Bader charges", "method": {"name": "r²SCAN+rVV10, with Bader's analysis of the density", "program": "our DFT code", "known_error": "In our tests on over 100 crystals, our DFT code's and VASP's mean charges of an element differed by 0.01 e in the median, and by about 0.3 e at most, in perchlorates, where our DFT code's match a calculation with all the electrons."}, "notes": ["A Bader charge is not an oxidation state: in a salt it's usually smaller, and in an alloy it also counts how the atoms share the space.", "Our own script averages the atoms' charges, and gives any maximum of the density on a bond between two like atoms of a non-metal or metalloid to those atoms.", "The values leave out spin–orbit coupling.", "The remaining notes are on the crystal's structure and ground state.", "In our tests on compounds of Rh, Ir, Pd, Pt or Au with oxygen or a halogen, the gap in r²SCAN+rVV10 was typically 30 to 50% narrower than HSE06's, which may itself be too wide."], "structure": {"cell": {"a": 19.554, "b": 4.433, "c": 9.015, "beta": 103.79}, "sites": [["Rb", "4i", 0.1625, 0, 0.5957], ["Rb", "4i", 0.1751, 0, 0.0744], ["Rb", "4i", 0.495, 0, 0.2754], ["Au", "2a", 0, 0, 0], ["H", "2c", 0, 0, 0.5], ["H", "4i", 0.3327, 0, 0.1691], ["Cl", "4i", 0.3335, 0, 0.6653]], "relaxed_in": "r²SCAN+rVV10", "starting_structure": "a calculated one from the Alexandria database"}, "values": {"mean_charges_e": {"Rb": 0.8, "Au": -0.78, "H": -0.77, "Cl": -0.85}, "mean_basin_volumes_Å3": {"Rb": 30.6, "Au": 47.9, "H": 22.9, "Cl": 39.0}}, "ground_state": {"method": "r²SCAN+rVV10", "program": "our DFT code", "energy_above_hull_meV_per_atom": 37, "magnetic_order": "none"}, "run_times": {"this_property": ["Our DFT code, r²SCAN+rVV10 single point with Bader charges (12 atoms, 108 k-points): 6 s on 16 vCPUs (AMD EPYC)."]}}